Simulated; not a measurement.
{"formula": "K(HF)(H2PO4)", "space_group": "P2_1/c", "property": "orbital make-up of the electronic states", "method": {"name": "r²SCAN, with Löwdin's projections of the states", "program": "our DFT code", "known_error": "In our tests on 61 crystals, our DFT code and VASP agreed within 0.05 eV on a centre and 1 point on a share nine times in ten, but another choice of orbitals often changes a share by 10 to 60% of itself, and typically moves a centre by 0.1 eV, or by 0.3 for an early metal's d and 0.7 for a metal's p."}, "notes": ["Our DFT code projects the states on free atoms' orbitals, made orthogonal by Löwdin's method, and our own script averages over energy, so counts and shares are approximate.", "A shell's centre is the mean energy of the middle 80% of its filled states, over all its element's atoms, and its marks are the means around their 10% and 90% points. Its count includes its share of the bonds, so a formally empty shell has one too.", "What a shell has below the lowest energy that is counted, as in the 2s bands of N, O and F, is left out, so its count can be short.", "Energies are from the valence-band top, and states are counted down to −12 eV, or −17 for K 3p. A shell may have gaps between its marks, so its centre is a mean and needn't be a level. Weight in a distant band can pull a mark far out, and the centre too.", "The shares of the highest filled and the lowest empty state are means over any states that are degenerate with them. Those within 0.3 eV can differ, since a flatter band nearby can outweigh that state.", "The remaining notes are on the crystal's structure and ground state.", "The gap in r²SCAN is typically 20 to 30% too narrow, by our tests."], "caution": "Some of these results are doubtful; see the notes after them.", "values": {"filled_shells": {"K 3p": {"electrons_per_atom": 6.0, "centre_eV": -10.24, "lower_mark_eV": -10.3, "upper_mark_eV": -10.2}, "H 1s": {"electrons_per_atom": 0.3, "centre_eV": -6.88, "lower_mark_eV": -8.9, "upper_mark_eV": -3.9}, "P 3p": {"electrons_per_atom": 1.1, "centre_eV": -4.89, "lower_mark_eV": -7.5, "upper_mark_eV": -2.2}, "O 2p": {"electrons_per_atom": 5.0, "centre_eV": -2.53, "lower_mark_eV": -7.1, "upper_mark_eV": -0.3}, "F 2p": {"electrons_per_atom": 5.7, "centre_eV": -2.55, "lower_mark_eV": -5.9, "upper_mark_eV": -1.5}}, "shares_within_0.3_eV_of_the_valence_band_top_percent": {"O 2p": 95, "F 2p": 3, "the rest": 1}, "shares_within_0.3_eV_of_the_conduction_band_bottom_percent": {"H 1s": 10, "O 2p": 2, "the rest": 88}, "shares_of_the_highest_filled_state_percent": {"O 2p": 95, "F 2p": 3, "the rest": 1}, "shares_of_the_lowest_empty_state_percent": {"H 1s": 9, "O 2p": 1, "the rest": 90}}, "structure": {"cell": {"a": 6.166, "b": 12.117, "c": 6.985, "beta": 115.51}, "sites": [["K", "4e", 0.1417, 0.1326, 0.386], ["H", "4e", 0.0264, 0.6139, 0.7045], ["H", "4e", 0.4558, 0.7075, 0.2823], ["H", "4e", 0.4711, 0.5192, 0.3106], ["P", "4e", 0.3496, 0.6407, 0.5927], ["O", "4e", 0.0995, 0.6671, 0.5687], ["O", "4e", 0.3667, 0.6208, 0.3856], ["O", "4e", 0.4456, 0.5366, 0.7411], ["O", "4e", 0.475, 0.2386, 0.7889], ["F", "4e", 0.0262, 0.0752, 0.6934]], "relaxed_in": "r²SCAN", "starting_structure": "a measured one from the Crystallography Open Database"}, "ground_state": {"method": "r²SCAN", "program": "our DFT code", "energy_above_hull_meV_per_atom": 0, "magnetic_order": "none"}, "notes_on_the_results": {"notes": ["The highest energy at which K 3p holds most of the states is −10.16 eV, and the next band begins 0.90 eV above that.", "The rest of the states lies in shells that aren't named, such as most elements' outer s, or in no orbital, as between the atoms. At the conduction-band bottom it is so large that the named shells are a poor description. Most metals' empty p shells aren't projected on, so their neighbours' counts and shares take in part of that weight."]}, "run_times": {"this_property": ["Our DFT code, r²SCAN single point with density of states (40 atoms, 60 k-points, 450-point k-mesh for the density of states): 62 s on 16 vCPUs (AMD EPYC)."]}}